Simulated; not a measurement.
{"formula": "Ca10Al3Ti4Ta3Si10O50", "space_group": "P-1", "property": "electric field gradients and quadrupole couplings", "method": {"name": "r²SCAN", "program": "dft", "known_error": "In our tests on 74 crystals, 83 quadrupole couplings of various elements lay typically 10% from the measured ones, and within 25% four times in five, though small ones can be far off."}, "notes": ["The gradients are for atoms at rest. Vzz is the tensor's principal value of largest size. A coupling is the size of eQVzz/h, for the isotope's tabulated quadrupole moment Q (Stone, IAEA, INDC(NDS)-0833, 2021). A site's number counts its element's sites in the structure's order.", "Spin–orbit coupling is left out, which can move the gradients at and beside Ta. In our tests it moved some heavy elements' by next to nothing, and Bi's in Bi₂Se₃ by over half.", "The remaining notes are on the crystal's structure and ground state.", "In a wide-gap oxide of Ti, V, Nb, Ta, Mo or W, the gap in r²SCAN is typically 0 to 15% below the measured edge of absorption, by our tests."], "caution": "Some of these results are doubtful; see the notes after them.", "structure": {"cell": {"a": 5.409, "b": 7.037, "c": 24.905, "alpha": 84.65, "beta": 86.01, "gamma": 76.53}, "sites": [["Ca", "2i", 0.058, 0.9152, 0.1326], ["Ca", "2i", 0.1425, 0.4835, 0.266], ["Ca", "2i", 0.2638, 0.2863, 0.5348], ["Ca", "2i", 0.3363, 0.9059, 0.667], ["Ca", "2i", 0.457, 0.7134, 0.9324], ["Al", "1a", 0, 0, 0], ["Al", "2i", 0.3977, 0.8005, 0.7995], ["Ti", "2i", 0.1988, 0.9034, 0.3991], ["Ti", "2i", 0.2006, 0.401, 0.401], ["Ta", "1c", 0, 0.5, 0], ["Ta", "2i", 0.4009, 0.2988, 0.8005], ["Si", "2i", 0.0508, 0.3781, 0.1376], ["Si", "2i", 0.1523, 0.0199, 0.2634], ["Si", "2i", 0.2451, 0.788, 0.5357], ["Si", "2i", 0.353, 0.4145, 0.663], ["Si", "2i", 0.4495, 0.1774, 0.9378], ["O", "2i", 0.0316, 0.6565, 0.5364], ["O", "2i", 0.0402, 0.4384, 0.8234], ["O", "2i", 0.0839, 0.5656, 0.6486], ["O", "2i", 0.1003, 0.7423, 0.9872], ["O", "2i", 0.0992, 0.9213, 0.3241], ["O", "2i", 0.1057, 0.4758, 0.0765], ["O", "2i", 0.1016, 0.664, 0.4135], ["O", "2i", 0.117, 0.833, 0.7516], ["O", "2i", 0.158, 0.9615, 0.5772], ["O", "2i", 0.1715, 0.7432, 0.862], ["O", "2i", 0.2268, 0.0568, 0.9378], ["O", "2i", 0.2423, 0.8387, 0.2232], ["O", "2i", 0.2815, 0.9696, 0.0478], ["O", "2i", 0.2926, 0.3203, 0.7239], ["O", "2i", 0.3014, 0.1376, 0.3862], ["O", "2i", 0.3009, 0.8853, 0.4754], ["O", "2i", 0.2991, 0.0573, 0.8132], ["O", "2i", 0.3201, 0.2321, 0.1522], ["O", "2i", 0.3591, 0.3607, 0.9768], ["O", "2i", 0.3744, 0.1423, 0.2622], ["O", "2i", 0.4318, 0.4568, 0.3367], ["O", "2i", 0.4406, 0.2371, 0.6232], ["O", "2i", 0.4841, 0.3626, 0.4498], ["O", "2i", 0.4946, 0.724, 0.1232], ["O", "2i", 0.4971, 0.5425, 0.787]], "relaxed_in": "r²SCAN", "starting_structure": "a calculated one from the Materials Project"}, "values": {"sites": {"Ca1": {"Vzz_1e21_V_per_m2": 5.06, "asymmetry": 0.7, "isotope": "43Ca", "quadrupole_coupling_size_MHz": 4.99, "highest_NQR_line_MHz": 1.02}, "Ca2": {"Vzz_1e21_V_per_m2": 4.86, "asymmetry": 0.72, "isotope": "43Ca", "quadrupole_coupling_size_MHz": 4.8, "highest_NQR_line_MHz": 0.972}, "Ca3": {"Vzz_1e21_V_per_m2": 5.39, "asymmetry": 0.5, "isotope": "43Ca", "quadrupole_coupling_size_MHz": 5.32, "highest_NQR_line_MHz": 1.11}, "Ca4": {"Vzz_1e21_V_per_m2": 5.53, "asymmetry": 0.46, "isotope": "43Ca", "quadrupole_coupling_size_MHz": 5.45, "highest_NQR_line_MHz": 1.14}, "Ca5": {"Vzz_1e21_V_per_m2": 5.14, "asymmetry": 0.68, "isotope": "43Ca", "quadrupole_coupling_size_MHz": 5.07, "highest_NQR_line_MHz": 1.03}, "Al1": {"Vzz_1e21_V_per_m2": -3.11, "asymmetry": 0.2, "Vzz_axis": "towards a neighbouring O", "isotope": "27Al", "quadrupole_coupling_size_MHz": 11.0, "highest_NQR_line_MHz": 3.28}, "Al2": {"Vzz_1e21_V_per_m2": -3.1, "asymmetry": 0.18, "Vzz_axis": "towards a neighbouring O", "isotope": "27Al", "quadrupole_coupling_size_MHz": 11.0, "highest_NQR_line_MHz": 3.28}, "Ti1": {"Vzz_1e21_V_per_m2": -8.85, "asymmetry": 0.39, "isotope": "49Ti", "quadrupole_coupling_size_MHz": 52.8, "highest_NQR_line_MHz": 11.1}, "Ti2": {"Vzz_1e21_V_per_m2": -8.95, "asymmetry": 0.25, "isotope": "49Ti", "quadrupole_coupling_size_MHz": 53.4, "highest_NQR_line_MHz": 11.4}, "Ta1": {"Vzz_1e21_V_per_m2": -53.0, "asymmetry": 0.24, "isotope": "181Ta", "quadrupole_coupling_size_MHz": 4060, "highest_NQR_line_MHz": 865}, "Ta2": {"Vzz_1e21_V_per_m2": -53.0, "asymmetry": 0.21, "isotope": "181Ta", "quadrupole_coupling_size_MHz": 4060, "highest_NQR_line_MHz": 866}, "Si1": {"Vzz_1e21_V_per_m2": -1.78, "asymmetry": 0.76}, "Si2": {"Vzz_1e21_V_per_m2": -1.43, "asymmetry": 0.89}, "Si3": {"Vzz_1e21_V_per_m2": 0.74, "asymmetry": 0.98}, "Si4": {"Vzz_1e21_V_per_m2": 1.23, "asymmetry": 0.71}, "Si5": {"Vzz_1e21_V_per_m2": -1.8, "asymmetry": 0.82}, "O1": {"Vzz_1e21_V_per_m2": 4.88, "asymmetry": 0.2, "isotope": "17O", "quadrupole_coupling_size_MHz": 3.02, "highest_NQR_line_MHz": 0.898}, "O2": {"Vzz_1e21_V_per_m2": 5.24, "asymmetry": 0.29, "isotope": "17O", "quadrupole_coupling_size_MHz": 3.24, "highest_NQR_line_MHz": 0.957}, "O3": {"Vzz_1e21_V_per_m2": 4.94, "asymmetry": 0.26, "isotope": "17O", "quadrupole_coupling_size_MHz": 3.06, "highest_NQR_line_MHz": 0.905}, "O4": {"Vzz_1e21_V_per_m2": 2.47, "asymmetry": 0.01, "isotope": "17O", "quadrupole_coupling_size_MHz": 1.53, "highest_NQR_line_MHz": 0.458}, "O5": {"Vzz_1e21_V_per_m2": 5.2, "asymmetry": 0.33, "isotope": "17O", "quadrupole_coupling_size_MHz": 3.22, "highest_NQR_line_MHz": 0.945}, "O6": {"Vzz_1e21_V_per_m2": 5.4, "asymmetry": 0.51, "isotope": "17O", "quadrupole_coupling_size_MHz": 3.34, "highest_NQR_line_MHz": 0.958}, "O7": {"Vzz_1e21_V_per_m2": -0.81, "asymmetry": 0.31, "isotope": "17O", "quadrupole_coupling_size_MHz": 0.501, "highest_NQR_line_MHz": 0.148}, "O8": {"Vzz_1e21_V_per_m2": 5.57, "asymmetry": 0.23, "isotope": "17O", "quadrupole_coupling_size_MHz": 3.45, "highest_NQR_line_MHz": 1.02}, "O9": {"Vzz_1e21_V_per_m2": 5.13, "asymmetry": 0.16, "isotope": "17O", "quadrupole_coupling_size_MHz": 3.18, "highest_NQR_line_MHz": 0.948}, "O10": {"Vzz_1e21_V_per_m2": 5.29, "asymmetry": 0.24, "isotope": "17O", "quadrupole_coupling_size_MHz": 3.28, "highest_NQR_line_MHz": 0.972}, "O11": {"Vzz_1e21_V_per_m2": 5.35, "asymmetry": 0.23, "isotope": "17O", "quadrupole_coupling_size_MHz": 3.31, "highest_NQR_line_MHz": 0.984}, "O12": {"Vzz_1e21_V_per_m2": 5.19, "asymmetry": 0.3, "isotope": "17O", "quadrupole_coupling_size_MHz": 3.22, "highest_NQR_line_MHz": 0.949}, "O13": {"Vzz_1e21_V_per_m2": 5.6, "asymmetry": 0.28, "isotope": "17O", "quadrupole_coupling_size_MHz": 3.47, "highest_NQR_line_MHz": 1.02}, "O14": {"Vzz_1e21_V_per_m2": 5.38, "asymmetry": 0.49, "isotope": "17O", "quadrupole_coupling_size_MHz": 3.33, "highest_NQR_line_MHz": 0.958}, "O15": {"Vzz_1e21_V_per_m2": -0.84, "asymmetry": 0.35, "isotope": "17O", "quadrupole_coupling_size_MHz": 0.518, "highest_NQR_line_MHz": 0.152}, "O16": {"Vzz_1e21_V_per_m2": 5.17, "asymmetry": 0.29, "isotope": "17O", "quadrupole_coupling_size_MHz": 3.2, "highest_NQR_line_MHz": 0.945}, "O17": {"Vzz_1e21_V_per_m2": 2.51, "asymmetry": 0.03, "isotope": "17O", "quadrupole_coupling_size_MHz": 1.55, "highest_NQR_line_MHz": 0.465}, "O18": {"Vzz_1e21_V_per_m2": 5.59, "asymmetry": 0.29, "isotope": "17O", "quadrupole_coupling_size_MHz": 3.46, "highest_NQR_line_MHz": 1.02}, "O19": {"Vzz_1e21_V_per_m2": 5.25, "asymmetry": 0.29, "isotope": "17O", "quadrupole_coupling_size_MHz": 3.25, "highest_NQR_line_MHz": 0.96}, "O20": {"Vzz_1e21_V_per_m2": 5.37, "asymmetry": 0.18, "isotope": "17O", "quadrupole_coupling_size_MHz": 3.32, "highest_NQR_line_MHz": 0.991}, "O21": {"Vzz_1e21_V_per_m2": 4.87, "asymmetry": 0.31, "isotope": "17O", "quadrupole_coupling_size_MHz": 3.01, "highest_NQR_line_MHz": 0.887}, "O22": {"Vzz_1e21_V_per_m2": 5.13, "asymmetry": 0.17, "isotope": "17O", "quadrupole_coupling_size_MHz": 3.18, "highest_NQR_line_MHz": 0.947}, "O23": {"Vzz_1e21_V_per_m2": 4.89, "asymmetry": 0.28, "isotope": "17O", "quadrupole_coupling_size_MHz": 3.03, "highest_NQR_line_MHz": 0.895}, "O24": {"Vzz_1e21_V_per_m2": 5.36, "asymmetry": 0.51, "isotope": "17O", "quadrupole_coupling_size_MHz": 3.32, "highest_NQR_line_MHz": 0.952}, "O25": {"Vzz_1e21_V_per_m2": 2.34, "asymmetry": 0.12, "isotope": "17O", "quadrupole_coupling_size_MHz": 1.45, "highest_NQR_line_MHz": 0.433}}}, "ground_state": {"method": "r²SCAN", "program": "dft", "energy_above_hull_meV_per_atom": 3, "magnetic_order": "none"}, "notes_on_the_results": {"notes": ["By Löwdin's projections, Al1's p orbital along the axis of Vzz holds 0.45 electrons, and the two across it 0.42 each on average; Al2's p orbital along the axis of Vzz holds 0.45 electrons, and the two across it 0.42 each on average. These counts move charge from anions to cations, so they compare only between sites with like neighbours, and to about 0.03 electron. In our tests an imbalance of under 0.2 electron followed the gradient poorly.", "Where the asymmetry is near 1, Vzz's sign and axis say little."]}, "run_times": {"this_property": ["r²SCAN single point with electric field gradients (80 atoms, 48 k-points): 47 s on 16 vCPUs (AMD EPYC).", "r²SCAN single point (80 atoms, 48 k-points): 72 s on 16 vCPUs (AMD EPYC).", "Together these used 32 vCPU-minutes."]}}